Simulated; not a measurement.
{"formula": "CaPdAs", "space_group": "Pnma", "property": "relaxed structure and formation energy", "method": {"name": "r²SCAN", "program": "dft", "known_error": "On compounds other than oxides and halides in our tests, it missed measured formation enthalpies by 0.06 eV per atom and volumes by 1.6% on average. Its competing phases and elements may have used any of our builds. Put on one zero, their energies agreed within 0.13 meV per atom in nine of ten, but about one magnetic run in fifty ended in another state."}, "notes": ["The hull is built from a list of measured and predicted phases of these elements, in the same method. Most of those were relaxed by a learned potential and then loosely by DFT, which in a few left the potential's cell as it was.", "In our tests the cohesive energies of 22 transition metals missed by 0.4 eV per atom on average, and a compound carries its elements' errors in proportion.", "The states at the Fermi level are averaged over about 0.1 eV.", "A crystal with this formula and space group has been made, but this one began from another, predicted structure, and needn't have the same arrangement of atoms.", "The formation energy is relative to fcc Ca, fcc Pd (ferromagnetic in r²SCAN, unlike the real metal; the moments lower that metal by about 10 meV per Pd atom) and black As (not its usual form)."], "values": {"formation_energy_eV_per_atom": -1.044, "energy_above_hull_meV_per_atom": 13, "cohesive_energy_eV_per_atom": 4.06, "band_gap_eV": 0.0, "states_at_fermi_level_per_eV_per_atom": 0.47, "unenhanced_sommerfeld_coefficient_mJ_per_K2_per_mol_of_atoms": 1.1, "density_g_per_cm3": 6.22, "volume_Å3_per_atom": 19.69, "magnetic_order": "none", "dimensions_of_bonding": 3, "is_polar": false, "nearest_neighbours_Å": {"Pd–As": 2.56, "Ca–As": 3.03}, "neighbours": {"Ca": "6 As at 3.03 to 3.38 Å and 6 Pd (2 at 3.05, 2 at 3.13 and 2 at 3.28 Å) [CaAs₆ octahedron, uneven bonds, angles 76 to 106°]", "Pd": "4 As (2 at 2.56, 1 at 2.61 and 1 at 2.75 Å) and 6 Ca (2 at 3.05, 2 at 3.13 and 2 at 3.28 Å)", "As": "4 Pd (2 at 2.56, 1 at 2.61 and 1 at 2.75 Å) and 6 Ca at 3.03 to 3.38 Å"}, "shortest_distances_of_other_pairs_Å": {"Pd–Pd": 3.54, "Ca–Ca": 3.65}, "lowest_mixture_of_other_formulas": [{"formula": "Ca5Pd6As6", "space_group": "Pmma", "share_of_atoms": 0.63, "formation_energy_eV_per_atom": -0.997, "structure_is_by_analogy": true}, {"formula": "Ca3PdAs2", "space_group": "Pnma", "share_of_atoms": 0.222, "formation_energy_eV_per_atom": -1.222, "structure_is_from": "Alexandria"}, {"formula": "CaPd2As", "space_group": "Pnma", "share_of_atoms": 0.148, "formation_energy_eV_per_atom": -0.866, "structure_is_from": "Alexandria"}], "energy_above_that_mixture_meV_per_atom": -17}, "structure": {"cell": {"a": 7.133, "b": 4.348, "c": 7.617}, "sites": [["Ca", "4c", 0.0037, 0.25, 0.1996], ["Pd", "4c", 0.1782, 0.25, 0.5765], ["As", "4c", 0.2941, 0.25, 0.9019]], "relaxed_in": "r²SCAN", "before_relaxation": {"source": "a calculated one from the Alexandria database", "space_group": "Pnma", "cell": {"a": 7.153, "b": 4.387, "c": 7.682}, "sites": [["Ca", "4c", 0.0033, 0.25, 0.1999], ["Pd", "4c", 0.1805, 0.25, 0.577], ["As", "4c", 0.2958, 0.25, 0.9023]]}}, "notes_on_the_results": {"notes": ["DFT reaches this structure both by itself and after a learned potential has taken the relaxation's first steps. No distortion of lower symmetry was looked for, except any that an order of spins or orbitals brings, so the crystal may be unstable against one.", "Through its 6 As, Ca shares faces with 2 Ca and 3 Pd, edges with 6 Ca and 3 Pd, and corners with 12 Ca (Ca–As–Ca 121 to 134°) and 9 Pd. Through its 4 As, Pd shares faces with 3 Ca, edges with 3 Ca and 2 Pd, and corners with 9 Ca and 8 Pd (Pd–As–Pd 112 to 121°).", "The crystal lies 13 meV per atom above another structure of this formula, one built by analogy with a form of BaPdAs, in space group P-6m2. That structure has a formation energy of −1.058 eV per atom and 21.2 Å³ per atom, and is listed with 3 atoms in its primitive cell. On its own mesh of k-points, that structure's gap is zero in r²SCAN.", "The relaxed crystal is itself among the listed phases.", "No lower state came from starting with parallel or opposed spins."]}, "run_times": {"relaxation_and_ground_state": ["The learned potential PET-MAD, first guess at the structure, which DFT may not use (12 atoms): 19 s on 4 vCPUs (AMD EPYC).", "r²SCAN single point, 9 runs (12 atoms): from 14 s (160 k-points, light settings) to 51 s (144 k-points, spin-polarised, light settings) on 4 vCPUs (Intel Xeon), summing to 5.0 min.", "r²SCAN single point, 4 runs: from 12 s (12 atoms, 144 k-points, spin-polarised, light settings) to 31 s (24 atoms, 80 k-points, spin-polarised, light settings) on 16 vCPUs (Intel Xeon), summing to 91 s.", "r²SCAN relaxation (12 atoms, 168 k-points, 7 steps): 17 s on 16 vCPUs (Intel Xeon).", "r²SCAN relaxation (12 atoms, 60 k-points, 4 steps): 19 s on 4 vCPUs (Intel Xeon).", "r²SCAN single point with band energies (12 atoms, 180 k-points, bands at 198 k-points): 24 s on 16 vCPUs (Intel Xeon).", "Together these used 58 vCPU-minutes."]}}